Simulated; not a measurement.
{"formula": "Hf2PdSb3", "space_group": "P-4m2", "property": "dilute substitutional solute", "of": {"solute": "Rh"}, "method": {"name": "r²SCAN supercell, relaxed in a fixed cell and corrected for its strain", "program": "dft", "known_error": "In pure non-magnetic metals, plain r²SCAN missed 22 measured heats of solution by 0.13 eV on average and up to 0.5, 32 changes of volume by 0.6 Å³ and up to 3.8, with transition metals' the worst, and 18 bindings with a vacancy by 0.07 eV and up to 0.2, and all three heats at saturation were 0.3 to 0.7 eV too high; no compound was checked."}, "notes": ["One atom of Rh took the place of one of Pd or Hf or Sb in a supercell of 48 atoms that repeats every 11.1 Å, and the atoms were relaxed in the fixed cell. Each of four unlike sites was calculated.", "An element's sites are numbered in the order in which the structure lists them.", "The values leave out spin–orbit coupling."], "structure": {"cell": {"a": 3.934, "c": 8.568}, "sites": [["Hf", "2g", 0, 0.5, 0.2622], ["Pd", "1a", 0, 0, 0], ["Sb", "1b", 0.5, 0.5, 0], ["Sb", "2g", 0, 0.5, 0.6209]], "relaxed_in": "r²SCAN", "starting_structure": "a calculated one from the Materials Project"}, "values": {"replaces": "Pd", "heat_of_solution_from_its_element_eV": -0.89, "chemical_potential_of_the_replaced_atom_for_that_heat_from_its_element_eV": -1.09, "heat_of_solution_at_saturation_eV": 1.03, "change_of_volume_Å3_per_solute_atom": -1.9}, "ground_state": {"method": "r²SCAN", "program": "dft", "energy_above_hull_meV_per_atom": 91, "magnetic_order": "none"}, "notes_on_the_results": {"notes": ["Its heat of solution on Pd is −0.89 eV, counted from fcc Rh (space group Fm-3m), so dissolving it gives off heat. By these energies the host lies above a mixture of other phases, and so can't grow in equilibrium. The conditions that those would set stand in for its growth, with a chemical potential, counted from the element at 0 K, of −1.09 eV for Pd. The heat would be 0.13 eV on Hf, 0.55 eV on Sb1 and 1.10 eV on Sb2. At saturation the heat on Pd is 1.03 eV, with chemical potentials, counted from the elements at 0 K, of −1.92 eV for Rh and −1.09 eV for Pd, in equilibrium with solid HfSb from the Materials Project, solid Hf₅Sb₉ from the Materials Project, solid Hf₃Pd₄Sb₄ from OQMD and solid HfRhSb. That heat depends on how stable solid Hf₃Pd₄Sb₄ really is, for which only a predicted structure was used. The higher the heat at saturation, the less dissolves. The host lies 91 meV per atom above its competing phases of other formulas, and is taken as level with them for the chemical potentials, which is a convention: setting them by the host and some of those phases could move a heat by many times that much.", "With the Rh on Pd, relaxing moves the nearest atoms: 4 Sb by 0.02 Å inwards; 4 Hf by 0.07 Å inwards. The Rh stays on the site, and as nearest neighbours has 4 Sb at 2.77 Å and 4 Hf at 2.92 Å. By the cell's stress and the host's bulk modulus, each atom of Rh would shrink the crystal by 1.9 Å³, or 9% of a mean atom's volume. The Rh has next to no moment.", "On Hf the Rh would change the volume by −8.9 Å³, and has 7 Sb at 2.76 to 3.11 Å and 2 Pd at 3.06 Å. On Sb1 it would change the volume by −9.9 Å³, and has 4 Pd at 2.71 Å and 4 Hf at 2.84 Å. On Sb2 it would change the volume by −6.2 Å³, and has 5 Hf at 2.77 to 2.89 Å and 4 Sb at 3.28 Å.", "No site between the atoms was calculated. Each cell was relaxed again after the Rh had been pushed 0.3 Å off its place, so that no symmetry could hold it. That gained no more than 0.02 eV. A lower form may still have been missed. Zero-point motion and the entropy of vibrations are left out."]}, "run_times": {"this_property": ["Choice of a supercell: 2 s on 16 vCPUs (AMD EPYC).", "r²SCAN single point, 3 runs (6 atoms, 1,024 k-points): 17 to 20 s each on 4 vCPUs (AMD EPYC), summing to 55 s.", "r²SCAN single point, 8 runs (48 atoms): from 36 s (16 k-points, spin-polarised) to 3.6 min (128 k-points) on 16 vCPUs, summing to 11 min.", "r²SCAN relaxation in a fixed cell, 12 runs (48 atoms, 16 k-points): from 24 s (4 steps) to 87 s (6 steps) on 16 vCPUs, summing to 10 min.", "Together these used 5.6 vCPU-hours.", "Its runs, timed or not, include those on the perfect crystal, but not any shared ones behind its elements' energies and its competing phases."]}}